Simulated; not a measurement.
{"material": "amorphous Al₅₃B₄₇ oxide", "family": "silicate glasses and oxynitrides", "design": {"base": "Al", "second": "B", "second_percent": 47, "third": null, "third_percent": 0, "fourth": null, "fourth_percent": 0, "nitrogen": 0}, "nominal_atomic_percent": {"Al": 21.2, "B": 18.8, "O": 60.0}, "method": "One cell of this glass, which learned potentials quenched from the melt and DFT then relaxed. One cell's values scatter about the glass's. Springs kept the hot anions from pairing. So fast a quench leaves more disorder than a real glass has, and the composition may really crystallise or unmix. VASP then calculated the cells in r²SCAN+rVV10 at one k-point, without spin. A cell counts as relaxed if no force is over 0.15 eV/Å. A learned potential proposes how the ions follow a strain or a field, and directions in which it slides are pinned. That can leave one cell's modulus a fifth too high. The moduli are Voigt's averages, an upper bound. Neighbours are counted within 1.32 times the cation's usual distance to its three nearest anions, and their means are over the cations. The mean bond length averages each kind of bond's median. The formation energy is from the elements' crystals and molecules, whose runs had their own cutoff and k-meshes, with no correction. The electrons' responses are plain r²SCAN's. The spectrum is of independent electrons on a finer mesh, with the empty bands raised by HSE06's shift. Tauc's line is fitted where α is 30,000 to 200,000 per cm, and no gap is given where it ends well below the cells' lowest transitions. The index is at 633 nm, from ε∞ in a finite field, with that spectrum's dispersion.", "check_against_measurements": {"summary": "Against measurements on dense films and bulk glasses of oxides and oxynitrides, this method's mean error, and its root-mean-square error in a change, were: density 1% low and 5% (45 cases); Young's modulus 18% low and 21% (29 cases); index 1% high and 3% (34 cases); dielectric constant κ 3% low and 37% (76 cases); Tauc gap 13% low and 23% (31 cases, and 1 with no value). Over amorphous materials of all sorts, they were 1% high and 2% for 50 bond lengths, and 1% high and 13% for 53 coordination numbers. No formation energy or thermal conductivity was compared.", "properties": {"density": {"bar": "met", "least_change_taken_as_resolved": "12%"}, "Young's modulus": {"bar": "missed, with an error in a change of 21% (23% among films), against a bar of 11% and 64% for predicting no change", "least_change_taken_as_resolved": "26%"}, "refractive index": {"bar": "missed, with an error in a change of 4.1% among films, against a bar of 3.5% and 19% for predicting no change", "least_change_taken_as_resolved": "7%"}, "dielectric constant κ": {"bar": "missed, with an error in a change of 37% (45% among films), against a bar of 15% and 90% for predicting no change", "least_change_taken_as_resolved": "57%"}, "Tauc gap": {"bar": "missed, with an error in a change of 23%, against a bar of 9% and 39% for predicting no change", "least_change_taken_as_resolved": "26%"}, "mean bond length": {"bar": "missed, with an error in a change of 2.7% among films, against a bar of 2% and 22% for predicting no change", "least_change_taken_as_resolved": "4%"}, "mean coordination number": {"bar": "missed, with an error in a change of 13% (15% among films), against a bar of 10% and 69% for predicting no change", "least_change_taken_as_resolved": "17%"}}}, "atoms_in_the_cell": {"Al": 21, "B": 19, "O": 60}, "density_g_per_cm3": 2.789, "youngs_modulus_gpa": 117.003, "mean_coordination": 3.925, "mean_bond_length_angstrom": 1.67, "formation_energy_ev_per_atom": -2.883, "bulk_modulus_gpa": 95.53, "shear_modulus_gpa": 45.145, "failures": [], "structure_from_the_learned_potential": {"cubic_cell_side_angstrom": 10.112, "positions_angstrom": {"Al": [[8.584, 0.424, 2.404], [6.49, 4.897, 7.672], [1.218, 3.861, 1.616], [1.951, 5.526, 9.153], [2.818, 4.864, 4.285], [1.104, 8.721, 2.492], [1.289, 6.027, 6.732], [3.54, 0.491, 1.635], [5.797, 3.74, 5.17], [9.515, 6.541, 0.747], [9.198, 4.597, 7.433], [7.809, 8.911, 5.685], [6.076, 5.729, 0.666], [8.649, 2.07, 5.293], [0.224, 8.848, 8.013], [3.138, 1.736, 4.969], [0.431, 9.959, 4.927], [5.938, 9.273, 0.805], [4.786, 7.234, 9.141], [4.999, 8.99, 6.038], [3.452, 3.848, 7.116]], "B": [[6.084, 9.504, 3.156], [5.0, 2.946, 0.734], [2.54, 7.689, 4.894], [7.532, 2.94, 3.021], [6.449, 6.552, 5.331], [5.315, 5.757, 3.387], [9.42, 4.848, 4.675], [2.117, 2.725, 9.352], [8.392, 2.494, 7.965], [1.524, 1.73, 3.29], [3.884, 9.515, 8.809], [2.351, 0.052, 7.007], [7.921, 0.844, 9.846], [8.515, 4.472, 1.369], [1.198, 0.39, 0.094], [2.37, 7.065, 0.809], [9.2, 7.103, 3.566], [8.497, 7.268, 8.201], [5.941, 1.45, 5.912]], "O": [[2.111, 4.707, 2.776], [5.789, 3.863, 0.459], [8.994, 7.46, 9.442], [7.931, 1.674, 3.489], [3.769, 7.998, 5.268], [5.969, 0.296, 6.601], [2.78, 10.091, 8.305], [2.784, 3.482, 5.471], [8.873, 0.276, 5.504], [0.511, 5.048, 8.25], [6.418, 7.69, 6.142], [6.986, 2.362, 5.914], [9.306, 2.759, 6.944], [5.626, 5.734, 8.932], [3.26, 0.324, 6.041], [10.055, 9.929, 3.135], [6.569, 3.656, 3.579], [1.834, 10.083, 1.297], [5.92, 7.594, 0.341], [6.685, 0.319, 9.887], [8.796, 7.927, 4.538], [2.804, 2.676, 8.21], [7.757, 3.71, 8.287], [9.754, 7.515, 2.299], [9.84, 4.703, 1.089], [9.163, 3.565, 4.477], [4.919, 1.999, 5.12], [1.167, 6.555, 0.339], [6.185, 9.406, 4.47], [6.708, 5.306, 5.853], [8.083, 3.305, 1.811], [1.206, 7.507, 7.575], [8.065, 6.046, 7.776], [4.562, 8.575, 8.004], [8.662, 8.399, 7.35], [4.94, 9.724, 2.37], [3.302, 6.677, 9.944], [2.102, 6.343, 5.076], [1.603, 8.592, 4.326], [2.913, 1.384, 3.178], [9.184, 5.738, 3.661], [4.198, 9.636, 0.019], [0.813, 2.35, 2.376], [2.83, 5.414, 7.56], [2.098, 3.929, 0.002], [1.019, 9.956, 6.729], [8.785, 0.871, 0.764], [1.196, 1.486, 4.637], [5.17, 3.879, 6.954], [1.385, 1.712, 9.871], [5.079, 5.75, 2.095], [9.919, 5.296, 5.903], [2.492, 7.75, 1.925], [4.575, 4.962, 4.305], [6.19, 6.65, 3.992], [7.171, 9.383, 2.291], [4.19, 2.012, 0.962], [8.353, 1.348, 8.613], [7.828, 5.635, 1.034], [0.509, 9.589, 9.539]]}}, "structure_relaxed_by_dft": {"cubic_cell_side_angstrom": 10.103, "positions_angstrom": {"Al": [[8.579, 0.414, 2.403], [6.497, 4.892, 7.658], [1.221, 3.867, 1.617], [1.958, 5.523, 9.149], [2.82, 4.862, 4.286], [1.108, 8.716, 2.493], [1.293, 6.024, 6.721], [3.538, 0.484, 1.637], [5.792, 3.732, 5.165], [9.509, 6.54, 0.748], [9.201, 4.592, 7.419], [7.8, 8.906, 5.688], [6.065, 5.725, 0.659], [8.647, 2.066, 5.285], [0.217, 8.849, 7.998], [3.132, 1.736, 4.973], [0.422, 9.95, 4.926], [5.933, 9.264, 0.809], [4.787, 7.231, 9.129], [5.003, 8.97, 6.052], [3.453, 3.846, 7.111]], "B": [[6.087, 9.491, 3.167], [4.981, 2.944, 0.717], [2.545, 7.694, 4.891], [7.52, 2.93, 3.011], [6.463, 6.536, 5.325], [5.32, 5.748, 3.38], [9.405, 4.843, 4.66], [2.112, 2.725, 9.344], [8.392, 2.482, 7.945], [1.518, 1.727, 3.286], [3.875, 9.508, 8.811], [2.338, 0.062, 7.011], [7.919, 0.838, 9.835], [8.505, 4.464, 1.358], [1.175, 0.394, 0.092], [2.376, 7.062, 0.816], [9.181, 7.107, 3.563], [8.482, 7.265, 8.201], [5.938, 1.443, 5.925]], "O": [[2.11, 4.715, 2.777], [5.767, 3.864, 0.435], [8.967, 7.457, 9.447], [7.918, 1.661, 3.481], [3.777, 8.005, 5.254], [5.962, 0.287, 6.615], [2.766, 10.078, 8.312], [2.776, 3.483, 5.469], [8.859, 0.278, 5.503], [0.517, 5.05, 8.243], [6.418, 7.667, 6.149], [6.987, 2.355, 5.915], [9.316, 2.754, 6.927], [5.634, 5.74, 8.911], [3.253, 0.333, 6.049], [10.051, 9.925, 3.135], [6.551, 3.645, 3.568], [1.83, 10.069, 1.289], [5.912, 7.586, 0.346], [6.673, 0.325, 9.883], [8.789, 7.931, 4.542], [2.812, 2.677, 8.206], [7.756, 3.703, 8.263], [9.742, 7.516, 2.295], [9.835, 4.703, 1.094], [9.142, 3.558, 4.461], [4.912, 2.001, 5.131], [1.168, 6.563, 0.335], [6.189, 9.393, 4.483], [6.73, 5.284, 5.839], [8.069, 3.294, 1.797], [1.197, 7.511, 7.548], [8.07, 6.038, 7.762], [4.556, 8.57, 7.994], [8.647, 8.403, 7.348], [4.941, 9.716, 2.375], [3.308, 6.672, 9.935], [2.108, 6.341, 5.072], [1.601, 8.592, 4.326], [2.912, 1.373, 3.18], [9.151, 5.738, 3.656], [4.198, 9.623, 0.03], [0.819, 2.358, 2.37], [2.834, 5.413, 7.555], [2.102, 3.933, 0.009], [1.006, 9.955, 6.725], [8.783, 0.866, 0.767], [1.19, 1.484, 4.637], [5.168, 3.884, 6.947], [1.369, 1.716, 9.857], [5.071, 5.736, 2.088], [9.924, 5.283, 5.886], [2.497, 7.736, 1.943], [4.576, 4.961, 4.311], [6.203, 6.637, 3.982], [7.172, 9.363, 2.291], [4.175, 2.008, 0.957], [8.353, 1.341, 8.602], [7.816, 5.626, 1.025], [0.486, 9.587, 9.522]]}}, "run_times": ["melt and quench on the learned potential PET-MAD-S 1.6 (with VASP's single points, to correct its pressure), 5 runs (100 atoms): 6,169 to 6,778 s each on 4 vCPUs (AMD EPYC).", "r²SCAN+rVV10 relaxation in VASP, 6 runs (100 atoms): 198 to 457 s each on 16 vCPUs (AMD EPYC, Intel Xeon).", "r²SCAN response to a field in VASP, 4 runs (100 atoms): 452 to 1,202 s each on 16 vCPUs (AMD EPYC, Intel Xeon).", "r²SCAN+rVV10 force constants in VASP, 4 runs (100 atoms): 492 to 519 s each on 16 vCPUs (AMD EPYC).", "r²SCAN+rVV10 elastic constants in VASP, 6 runs (100 atoms): 576 to 943 s each on 16 vCPUs (AMD EPYC, Intel Xeon).", "HSE06 levels in VASP, 4 runs (100 atoms): 79 to 107 s each on 16 vCPUs (AMD EPYC, Intel Xeon).", "r²SCAN optical spectrum in VASP, 4 runs (100 atoms): 227 to 477 s each on 16 vCPUs (AMD EPYC, Intel Xeon).", "melt and quench on the learned potential PET-MAD-S 1.6 (100 atoms): 5,126 s on 4 vCPUs (Intel Xeon)."]}